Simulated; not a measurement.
{"fragment": "Ni(iPr-dad)", "formula": "NiC8H16N2", "abbreviations": {"iPr-dad": "1,4-diisopropyl-1,4-diazabutadiene, C8H16N2"}, "face": "NiAl(100)", "about": "Part of a network of reactions for the thermal atomic layer deposition of NiAl on itself. The slab was cut from the crystal at rev-vdW-DF2's lattice (a = 2.881 Å), and is 8.6 Å thick, with its lowest 57% of atoms held and Al outermost. In rev-vdW-DF2 its surface energy is 26% above that of the lowest face that was tried, (110), at chemical potentials midway between those of the film's equilibria with its two neighbouring solids. In rev-vdW-DF2's tests of this slab with Cl, CO and an adatom, a finer k-mesh than the energies' moved an energy of adsorption by up to 0.02 eV (1.4%), a wider cell (where the site was the same) by 0.007 eV (0.4%), and more held layers by 0.03 eV (1.9%), where the percentages are of those energies' mean size.", "method": "Plane-wave PAW DFT. rev-vdW-DF2 made the structures and vibrations, from starts that learned potentials proposed, and r²SCAN+rVV10, optB88-vdW and RPBE are single points on those structures. optB88-vdW is close kin to rev-vdW-DF2, so their agreement shows little, and RPBE has no dispersion, so it binds large fragments too weakly. A star marks what is adsorbed. Each fragment is alone in its cell on a clean face, where a film that grows is crowded and rough. Energies are electronic, with no zero-point energy unless they say so. The slab is Al72Ni54, with its lowest 72 atoms held, in a cell of 1.49 nm² by 27.5 Å, with a dipole correction. Its k-mesh is 2×2 shifted for structures and 3×3 shifted for energies, which are extrapolated from a Gaussian smearing of 0.2 eV. Each energy had a search for lower electronic states. rev-vdW-DF2's also tested for a magnet, and the other methods have spin only where it found one. Free molecules and solids were relaxed in rev-vdW-DF2 too, in cells and meshes of their own, and each method has one cutoff for them and the slab. Atoms count as bonded within 1.22 times the sum of their covalent radii plus 0.1 Å, and hollows of different stacking aren't told apart. Wavenumbers are with the slab held still, so by the reduced mass the stretch of a bond to one of its atoms is too low, by up to about half where that atom is much the lighter.", "search": "The learned potential PET-MAD relaxed 112 starts, which were made by docking it at random sites. It then tried 96 changes to the lowest. Another learned potential relaxed 144 more starts. DFT relaxed 4 of the proposed structures.", "known_errors": ["Against 9 binding energies of H, O and small molecules on Ru, Rh and Ir, derived from measurements, the mean absolute error was 0.33 eV (29% of the mean size) in rev-vdW-DF2, 0.49 (43%) in r²SCAN+rVV10, 0.33 (29%) in optB88-vdW and 0.29 (25%) in RPBE. In rev-vdW-DF2, all of them were too strong. RPBE's error is mostly that of NH₃ and two alkanes, which it binds too weakly or not at all. In rev-vdW-DF2, 7 differences between them of over 0.2 eV (0.61 on average) were 25% off, and 100% had the right sign. So rev-vdW-DF2 missed our pass mark (0.2 eV and 25%, with differences under 50% off and 85% right in sign). Trends between faces are barely tested. No measured case had a halogen, a precursor or a large ligand, or was on Mo or a compound.", "In all 26 whole reactions that were checked against tabulated enthalpies (of metal halides, carbonyls and RuO₄), all four methods put the way from the gaseous precursor to the film too far uphill, by a mean 1.6 to 1.9 eV a molecule (47% to 57% of the mean size). Their spread doesn't show this error, and how it's shared among the steps is unknown.", "A random 75 early fragments were searched again, about three times as hard and from another seed. In rev-vdW-DF2 that found a state over 0.1 eV lower (3% of a mean formation energy) in 6 of them, by at most 0.8 eV. The larger ones among them had had about 50 to 65 starts on PET-MAD, where later ones have 112."], "first_starts_that_became_something_else_on_PET-MAD": {"Ni(CH3CH(CH3)NCHCNCH(CH3)CH3)* + H*": 4}, "formation_energy_eV": {"reaction": "Ni(solid) + 8 CH4(g) + 2 NH3(g) → Ni(iPr-dad)* + 11 H2(g)", "rev-vdW-DF2": 4.29, "r²SCAN+rVV10": 5.21, "optB88-vdW": 4.03, "RPBE": 7.51, "range": "3.48 eV, 66% of their mean size (1.18 eV without RPBE)", "signs": "agree"}, "in_rev-vdW-DF2": {"bonded": "Ni to 4 Al and 1 Ni; N to 2 Al; C to 1 Al; N to 1 Al", "bonds_to_the_slab_Å": {"Ni1–Al(s)": [2.32, 2.39, 2.4, 2.4], "Ni1–Ni(s)": [2.76], "N12–Al(s)": [1.95, 2.16], "C13–Al(s)": [2.23], "N17–Al(s)": [2.45]}, "own_bonds_Å": {"C2–C6": 1.52, "C6–C8": 1.53, "C6–N12": 1.5, "N12–C13": 1.48, "C13–C15": 1.44, "Ni1–N17": 1.96, "C15–N17": 1.32, "N17–C18": 1.5, "C18–C20": 1.52, "C18–C24": 1.53}, "bader_charge_e": -3.0, "bader_charges_e": {"Ni1": -1.35, "C2": 0.01, "C6": 0.3, "C8": 0.01, "N12": -1.43, "C13": -0.16, "C15": 0.52, "N17": -1.2, "C18": 0.3, "C20": 0.01, "C24": 0.02}, "work_function_eV": {"clean": 4.24, "with_it": 3.53}, "d_band_centre_of_the_bonded_atoms_when_clean_eV": -1.97, "largest_move_of_a_slab_atom_Å": 0.24, "wavenumbers_cm-1": "54 66 73 87 92 103 118 160 173 179 196 218 221 238 242 266 280 297 320 335 383 393 446 458 494 554 611 696 772 812 840 888 894 898 909 921 924 927 971 1068 1104 1106 1116 1145 1148 1160 1289 1297 1299 1325 1334 1342 1345 1359 1365 1370 1416 1425 1428 1431 1437 1443 1447 1450 1510 2841 2880 2915 2922 2922 2926 2955 2983 2986 2988 2992 3000 3005 3006 3012 3020", "poses_and_their_eV_above_it_on_the_structures_mesh": [["Ni to 4 Al and 1 Ni; N to 2 Al; C to 1 Al; N to 1 Al", 0.0], ["Ni to 4 Al and 1 Ni; N to 1 Al (×2)", 0.07], ["Ni to 4 Al and 1 Ni; N to 1 Al (×2); C to 1 Al (×2)", 0.28]], "structure_Å": "Ni1 0.00 0.00 1.27; C2 -2.73 -0.08 3.70; H3 -2.20 -0.88 4.24; H4 -1.97 0.55 3.20; H5 -3.26 0.53 4.44; C6 -3.72 -0.66 2.69; H7 -4.26 0.19 2.23; C8 -4.76 -1.54 3.38; H9 -5.35 -0.93 4.08; H10 -4.29 -2.35 3.96; H11 -5.46 -1.99 2.66; N12 -3.05 -1.33 1.53; C13 -2.33 -2.57 1.90; H14 -2.98 -3.26 2.45; C15 -1.02 -2.53 2.50; H16 -0.81 -3.41 3.13; N17 -0.05 -1.66 2.32; C18 1.21 -1.83 3.11; H19 2.03 -1.65 2.39; C20 1.43 -3.20 3.74; H21 0.74 -3.40 4.57; H22 2.45 -3.23 4.14; H23 1.34 -4.01 3.00; C24 1.27 -0.72 4.16; H25 2.23 -0.75 4.69; H26 1.17 0.27 3.69; H27 0.46 -0.83 4.90; Ni(s) -0.05 0.18 -1.49; Al(s) 0.06 -1.85 -0.13; Al(s) -0.02 2.11 0.13; Al(s) 2.03 0.24 0.02; Al(s) -2.10 0.01 0.13; Al(s) -4.10 -1.80 -0.05; Al(s) -2.04 -3.78 0.05"}, "run_times": ["a search for a fragment's poses with the learned potential PET-MAD (153 atoms): 1,223 s on 16 vCPUs (AMD EPYC).", "relaxations with a learned potential, and not DFT (153 atoms): 36 s on one shared H100.", "rev-vdW-DF2 relaxation of a slab, 5 runs (126 to 153 atoms): 69 to 1,620 s each on 16 vCPUs (AMD EPYC, Intel Xeon).", "rev-vdW-DF2 single point on a slab, with a search for lower electronic states, 4 runs (126 to 153 atoms): 41 to 926 s each on 16 vCPUs (AMD EPYC).", "r²SCAN+rVV10 single point on a slab, with a search for lower electronic states, 2 runs (126 to 153 atoms): 311 to 1,477 s each on 16 vCPUs (Intel Xeon).", "optB88-vdW single point on a slab, with a search for lower electronic states, 2 runs (126 to 153 atoms): 81 to 259 s each on 16 vCPUs (AMD EPYC, Intel Xeon).", "RPBE single point on a slab, with a search for lower electronic states, 2 runs (126 to 153 atoms): 55 to 196 s each on 16 vCPUs (AMD EPYC, Intel Xeon).", "rev-vdW-DF2 force constants of an adsorbate by finite differences in the DFT code, 5 runs (153 atoms): 1,240 to 3,040 s each on 16 vCPUs (AMD EPYC, Intel Xeon)."]}